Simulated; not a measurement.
{"material": "amorphous Hf₀.₉Er₀.₁O₁.₉₅ on 4H-SiC", "family": "amorphous insulators on GaN and silicon carbide", "design": {"channel": "4H-SiC", "host": "Hf", "guest": "Er", "share": 0.1, "nitrogen": 0}, "what": "one cell of amorphous Hf₀.₉Er₀.₁O₁.₉₅", "formula": "Er4Hf31O68", "method": "Quenched from the melt with the learned potential PET-MAD, which also gave the vibrations, and relaxed with its cell in r²SCAN (our DFT code). The gap with vibrations is from one snapshot, so its difference from the gap at rest is noisy. A gap is at Γ. It passes over one filled level for every 20 anions, and up to as many empty ones that are spread over fewer than ten atoms. The optical permittivity is from r²SCAN in VASP.", "check_against_measurements": {"summary": "Barriers for holes were compared with 18 photoemission values from three groups, mostly of simple oxides on GaN. A change of insulator within one group's values was 0.63 eV off, against 1.03 eV for predicting no change, but among the metal oxides alone it was hardly better than predicting no change. Barriers for electrons failed the same check (1.6 eV off, no better than no change), and oxynitrides, the interface's own dipole and the other properties are unchecked.", "properties": {"barrier for holes": {"bar": "missed, with an error in a change of 0.63 eV, where 0.5 was allowed and predicting no change gives 1.03", "least_change_taken_as_resolved": "0.65 eV"}}, "failed": {"barrier for electrons": "an error in a change of 1.63 eV, against a bar of 0.50 and 1.60 for predicting no change"}}, "known_limit": "Against 12 measured cases on GaN and SiC, ten of this method's conduction edges were within about 0.8 eV, as often high as low. MgO's was about 3 eV too low, and that of an oxide of Al and Ti 1.5 eV too high. So a change in the barrier for electrons between insulators was no better than predicting none. Where our DFT code holds a lanthanide's 4f shell in the core, it uses pslibrary's PAW files with an added f projector. That projector was set by agreement with VASP, so a repeat in VASP isn't wholly independent.", "caveats": ["The learned potential treated Er as Y. DFT has Er with its 4f shell in the core, so the edges leave out any 4f levels.", "By our own rule, a cell is partly crystallised if its cations' strongest Bragg peak is over half a perfect crystal's. Glassy ones have 0.15 to 0.4 of it, and some lie between.", "The hybrid's gaps of these glasses can miss those of real films by about 2 eV either way. Silica's is 9.9 eV against a measured 8.9 (Afanas'ev and Stesmans, 2000), and MgO's barriers on GaN are 2.3 eV for holes and 0.1 for electrons, against a measured 1.2 and 2.8 (Supardan and colleagues, 2019)."], "quench_ps": 13.8, "partly_crystallised": false, "density_g_cm3": 9.122, "optical_permittivity_zz": 4.158, "gap_ev": {"r2scan": 4.542, "hse06": 5.628, "dielectric_dependent_pbe0": 6.299, "dielectric_dependent_pbe0_with_vibrations": 5.915}, "cations": {"Er": {"anions_around": 7.0, "median_bond_angstrom": 2.294}, "Hf": {"anions_around": 6.258, "median_bond_angstrom": 2.095}}, "largest_force_left_ev_angstrom": 0.02, "structure_from_learned_potential": {"lattice_angstrom": [[11.006, 0.0, 0.0], [0.0, 11.006, 0.0], [0.0, 0.0, 11.006]], "sites_fractional": [["O", 0.599, 0.1837, 0.2956], ["Hf", 0.657, 0.338, 0.1977], ["Hf", 0.5078, 0.8293, 0.3927], ["Hf", 0.0331, 0.6955, 0.7677], ["O", 0.3163, 0.603, 0.2671], ["O", 0.9496, 0.9752, 0.9971], ["O", 0.1656, 0.7266, 0.1359], ["Hf", 0.7826, 0.0036, 0.5541], ["Hf", 0.1037, 0.0879, 0.016], ["Hf", 0.2996, 0.4754, 0.8044], ["O", 0.1433, 0.905, 0.4194], ["O", 0.4155, 0.1824, 0.5943], ["Hf", 0.9339, 0.2321, 0.4904], ["Hf", 0.7179, 0.3735, 0.64], ["O", 0.9605, 0.422, 0.9278], ["O", 0.0016, 0.8285, 0.2489], ["O", 0.0275, 0.6704, 0.9468], ["O", 0.8999, 0.842, 0.5334], ["Hf", 0.3453, 0.4269, 0.2907], ["O", 0.888, 0.3082, 0.6616], ["Hf", 0.1534, 0.5359, 0.5483], ["Er", 0.7417, 0.7245, 0.6339], ["O", 0.1316, 0.4188, 0.2531], ["O", 0.8656, 0.6433, 0.7722], ["O", 0.3145, 0.5733, 0.6392], ["O", 0.4387, 0.1021, 0.1019], ["O", 0.2637, 0.1108, 0.9333], ["Hf", 0.1112, 0.431, 0.0576], ["O", 0.573, 0.3503, 0.5354], ["Hf", 0.569, 0.4818, 0.9394], ["O", 0.1667, 0.909, 0.9899], ["O", 0.4514, 0.0317, 0.8059], ["Hf", 0.8453, 0.8479, 0.3407], ["O", 0.2201, 0.3446, 0.6692], ["O", 0.6031, 0.0429, 0.6165], ["O", 0.9628, 0.5235, 0.1391], ["O", 0.3918, 0.8302, 0.5405], ["Hf", 0.3617, 0.0361, 0.2602], ["O", 0.7381, 0.4387, 0.0511], ["O", 0.7438, 0.1953, 0.1082], ["O", 0.2732, 0.4178, 0.4563], ["O", 0.4436, 0.0247, 0.4328], ["Hf", 0.2603, 0.2379, 0.5313], ["O", 0.5283, 0.4404, 0.3031], ["O", 0.1035, 0.1776, 0.4505], ["O", 0.7457, 0.5311, 0.5637], ["Er", 0.0506, 0.3343, 0.7704], ["O", 0.1086, 0.5296, 0.739], ["O", 0.1993, 0.3434, 0.9114], ["Er", 0.6308, 0.7583, 0.0851], ["O", 0.5265, 0.9394, 0.2399], ["O", 0.5811, 0.8064, 0.7389], ["Hf", 0.1707, 0.7616, 0.3149], ["O", 0.7501, 0.9159, 0.2026], ["O", 0.6293, 0.9462, 0.9879], ["O", 0.4983, 0.5831, 0.0782], ["O", 0.9517, 0.0682, 0.629], ["O", 0.5883, 0.7009, 0.285], ["O", 0.0007, 0.1672, 0.8721], ["Hf", 0.391, 0.9952, 0.6268], ["O", 0.2488, 0.5543, 0.9752], ["O", 0.4164, 0.8134, 0.0245], ["O", 0.6884, 0.3882, 0.8165], ["O", 0.1136, 0.7255, 0.6018], ["O", 0.6804, 0.6315, 0.9316], ["Hf", 0.3328, 0.9308, 0.917], ["Hf", 0.9148, 0.0153, 0.8142], ["Hf", 0.3715, 0.2531, 0.996], ["Hf", 0.0753, 0.9149, 0.5783], ["O", 0.2198, 0.0478, 0.617], ["O", 0.3122, 0.219, 0.3396], ["Hf", 0.012, 0.809, 0.0659], ["Hf", 0.6264, 0.9766, 0.8074], ["O", 0.0518, 0.2511, 0.0954], ["Hf", 0.9518, 0.4915, 0.3205], ["O", 0.3246, 0.839, 0.7617], ["Hf", 0.6386, 0.0471, 0.1456], ["O", 0.0357, 0.8819, 0.7683], ["O", 0.8392, 0.7335, 0.0721], ["Hf", 0.4363, 0.7067, 0.6759], ["O", 0.6816, 0.8735, 0.4586], ["O", 0.088, 0.6146, 0.3907], ["Hf", 0.3365, 0.6636, 0.0912], ["O", 0.7488, 0.1966, 0.5221], ["O", 0.1842, 0.075, 0.1886], ["O", 0.7854, 0.9108, 0.7254], ["O", 0.0131, 0.4179, 0.4992], ["O", 0.5311, 0.3321, 0.0608], ["O", 0.3343, 0.849, 0.2878], ["Hf", 0.1198, 0.2348, 0.2701], ["O", 0.7547, 0.1113, 0.8391], ["O", 0.8225, 0.6563, 0.3614], ["O", 0.7655, 0.4356, 0.3143], ["Hf", 0.5648, 0.1794, 0.4797], ["Hf", 0.8523, 0.5798, 0.9744], ["Er", 0.8133, 0.2759, 0.9433], ["O", 0.4309, 0.3589, 0.8581], ["O", 0.2906, 0.3455, 0.1282], ["O", 0.9443, 0.289, 0.3176], ["O", 0.4542, 0.5853, 0.8215], ["O", 0.8719, 0.0334, 0.3988], ["O", 0.5573, 0.6689, 0.525], ["Hf", 0.6544, 0.565, 0.3929]]}, "structure_after_r2scan": {"lattice_angstrom": [[11.129, 0.062, -0.187], [0.062, 10.718, 0.106], [-0.187, 0.106, 11.13]], "sites_fractional": [["O", 0.6087, 0.1772, 0.3008], ["Hf", 0.6601, 0.3363, 0.1968], ["Hf", 0.5142, 0.8252, 0.3972], ["Hf", 0.0207, 0.6872, 0.7615], ["O", 0.3278, 0.6078, 0.2649], ["O", 0.9546, 0.9751, 0.9924], ["O", 0.1684, 0.7117, 0.1293], ["Hf", 0.7759, 0.004, 0.5585], ["Hf", 0.1082, 0.0862, 0.0142], ["Hf", 0.2975, 0.4734, 0.8017], ["O", 0.0847, 0.8881, 0.4156], ["O", 0.4148, 0.1937, 0.588], ["Hf", 0.9255, 0.232, 0.4805], ["Hf", 0.7276, 0.3746, 0.6475], ["O", 0.9582, 0.4182, 0.9221], ["O", 0.0118, 0.8455, 0.2203], ["O", 0.0292, 0.6527, 0.9381], ["O", 0.8926, 0.8429, 0.5456], ["Hf", 0.3323, 0.425, 0.2917], ["O", 0.8964, 0.3159, 0.6513], ["Hf", 0.1503, 0.5368, 0.5452], ["Er", 0.7313, 0.7268, 0.6313], ["O", 0.1336, 0.4147, 0.2477], ["O", 0.8534, 0.6394, 0.7711], ["O", 0.3102, 0.5739, 0.6403], ["O", 0.4391, 0.1058, 0.1071], ["O", 0.2651, 0.1116, 0.9346], ["Hf", 0.11, 0.4414, 0.0504], ["O", 0.5785, 0.3725, 0.5325], ["Hf", 0.5711, 0.4784, 0.9383], ["O", 0.1705, 0.9045, 0.9826], ["O", 0.4572, 0.034, 0.8103], ["Hf", 0.8866, 0.8558, 0.349], ["O", 0.2116, 0.3373, 0.6674], ["O", 0.6002, 0.0509, 0.6198], ["O", 0.963, 0.5248, 0.1328], ["O", 0.3983, 0.8357, 0.5405], ["Hf", 0.365, 0.0445, 0.2617], ["O", 0.7432, 0.4334, 0.0527], ["O", 0.7455, 0.1892, 0.1155], ["O", 0.2701, 0.4192, 0.4584], ["O", 0.4513, 0.0342, 0.4316], ["Hf", 0.2522, 0.2367, 0.5291], ["O", 0.5157, 0.4142, 0.3064], ["O", 0.0943, 0.178, 0.4484], ["O", 0.7503, 0.5333, 0.5605], ["Er", 0.05, 0.3317, 0.771], ["O", 0.1055, 0.5251, 0.7345], ["O", 0.1974, 0.3454, 0.9103], ["Er", 0.643, 0.748, 0.0995], ["O", 0.5254, 0.9287, 0.2421], ["O", 0.579, 0.809, 0.7394], ["Hf", 0.1703, 0.7682, 0.3012], ["O", 0.7574, 0.9062, 0.2208], ["O", 0.6343, 0.9383, 0.9995], ["O", 0.5082, 0.5795, 0.0804], ["O", 0.9512, 0.0685, 0.6338], ["O", 0.5884, 0.6841, 0.3022], ["O", 0.0021, 0.1675, 0.8715], ["Hf", 0.4031, 0.9993, 0.6272], ["O", 0.254, 0.5623, 0.9603], ["O", 0.4147, 0.8137, 0.0276], ["O", 0.698, 0.3882, 0.8216], ["O", 0.109, 0.7255, 0.6044], ["O", 0.6755, 0.6342, 0.9362], ["Hf", 0.3333, 0.9306, 0.913], ["Hf", 0.9145, 0.0157, 0.8128], ["Hf", 0.3714, 0.2564, 0.9999], ["Hf", 0.0757, 0.9164, 0.586], ["O", 0.2261, 0.0426, 0.6047], ["O", 0.2997, 0.2201, 0.3369], ["Hf", 0.0176, 0.8007, 0.05], ["Hf", 0.6292, 0.9746, 0.8203], ["O", 0.0475, 0.2537, 0.0896], ["Hf", 0.9481, 0.5069, 0.316], ["O", 0.3266, 0.8431, 0.7573], ["Hf", 0.6461, 0.0372, 0.1594], ["O", 0.0326, 0.876, 0.7712], ["O", 0.8434, 0.7368, 0.0571], ["Hf", 0.4348, 0.7057, 0.6783], ["O", 0.6771, 0.8714, 0.4718], ["O", 0.1072, 0.6179, 0.3833], ["Hf", 0.3446, 0.6557, 0.086], ["O", 0.7423, 0.2051, 0.5314], ["O", 0.1843, 0.0751, 0.1873], ["O", 0.7808, 0.912, 0.7305], ["O", 0.009, 0.4268, 0.4852], ["O", 0.5354, 0.3297, 0.0602], ["O", 0.3222, 0.866, 0.3056], ["Hf", 0.1049, 0.2322, 0.2668], ["O", 0.757, 0.1133, 0.8463], ["O", 0.8683, 0.6716, 0.3482], ["O", 0.7539, 0.4524, 0.3152], ["Hf", 0.5619, 0.1904, 0.4792], ["Hf", 0.8478, 0.5765, 0.9672], ["Er", 0.824, 0.2688, 0.9582], ["O", 0.4302, 0.3533, 0.8581], ["O", 0.2967, 0.3665, 0.1189], ["O", 0.9333, 0.2913, 0.3083], ["O", 0.4549, 0.5831, 0.8221], ["O", 0.8674, 0.0508, 0.4095], ["O", 0.5511, 0.6605, 0.5377], ["Hf", 0.622, 0.5318, 0.4136]]}, "run_times": ["r²SCAN and HSE06 on the channel's crystal in our DFT code (8 atoms): 8 s on 16 vCPUs (Intel Xeon).", "melt, quench and vibrations of the glass with PET-MAD, 6 runs (103 atoms): 1,896 to 2,025 s each on 4 vCPUs (AMD EPYC).", "r²SCAN relaxation of the glass in our DFT code, 6 runs (103 atoms): 362 to 1,810 s each on 16 vCPUs (Intel Xeon).", "levels of the glass in our DFT code, once with HSE06 and twice with dielectric-dependent PBE0, 6 runs (103 atoms): 726 to 2,652 s each on 16 vCPUs (Intel Xeon).", "melt and quench of the insulator on the channel with PET-MAD, 10 runs (283 atoms): 1,172 to 6,024 s each on 16 vCPUs (AMD EPYC).", "r²SCAN relaxation of the stack in our DFT code, 10 runs (379 atoms): 247 to 1,017 s each on 16 vCPUs (Intel Xeon)."]}